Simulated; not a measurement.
{"formula": "Ni7Pt", "space_group": "Fm-3m", "property": "phonon-limited electrical resistivity", "method": {"name": "Harmonic phonons and their coupling to each spin's electrons by linear response in PBEsol, without spin–orbit coupling, and then the Boltzmann equation with the spins held in the ground state's order, whose result our own script scales to the converged plasma energies", "program": "dft", "known_error": "It leaves out magnons and disorder of the spins, and in our tests it gave 0.24 to 0.79 times the measured resistivities of seven magnets that are ordered at 300 K, and Fe's current a polarisation of 21%, against 77% measured in a film (arXiv:2412.20531)."}, "notes": ["Ni and Pt are ordered here on sites with like surroundings, over which a real sample may mix them at random. The resistivity is the ordered model's. Scattering by disorder is left out, and can far outweigh the phonons', so the disordered alloy's may be many times higher.", "The mesh of phonons stands for a supercell 12 Å wide.", "The current is shared between the spins by Ziman's formula, as if only phonons scattered, and no collision flipped a spin.", "Magnons and disorder of the spins are left out. They add to the resistivity and mix the two spins' currents, the more so the nearer the ordering temperature is, which isn't calculated here. Spin–orbit coupling, which mixes the spins, is left out too, and may matter with Pt.", "A magnet's phonons are interpolated plainly, with no correction from the mesh for the Fermi surface, which can put λ a fifth or more off.", "These numbers are for spins that are held in order, which can itself make directions differ. If the real crystal orders only below 300 K, or not at all, then at 300 K its current isn't polarised, and any disordered moments may scatter more than the phonons do.", "It's in PBEsol since the DFT code's linear response in r²SCAN doesn't take magnets.", "The remaining notes are on the crystal's structure and ground state.", "r²SCAN can give a metal moments that are too large, or that the real one lacks, and can choose the wrong order."], "caution": "Some of these results are doubtful; see the notes after them.", "values": {"resistivity_300K_microohm_cm": 3.3, "current_weighted_mean_free_path_300K_nm": 45, "currents_spin_polarisation_towards_the_majority_percent": 70, "carriers_by_spin": {"majority": {"plasma_energy_eV": 4.2, "states_at_fermi_level_per_eV_per_atom": 0.17, "electron_phonon_coupling_lambda": 0.066, "transport_electron_phonon_coupling": 0.067}, "minority": {"plasma_energy_eV": 4.3, "states_at_fermi_level_per_eV_per_atom": 1.51, "electron_phonon_coupling_lambda": 0.35, "transport_electron_phonon_coupling": 0.39}}}, "structure": {"cell": {"a": 7.119}, "sites": [["Ni", "4a", 0, 0, 0], ["Ni", "24d", 0, 0.25, 0.25], ["Pt", "4b", 0.5, 0.5, 0.5]], "relaxed_in": "r²SCAN", "starting_structure": "a calculated one from the Alexandria database"}, "ground_state": {"method": "r²SCAN", "program": "dft", "energy_above_hull_meV_per_atom": 10, "magnetic_order": "ferromagnetic"}, "notes_on_the_results": {"notes": ["The values aren't for the structure given, but for the one to which it relaxes again in PBEsol, where its volume is 1.7% smaller. The moments within its atoms' spheres are 16% below the ground state's, and its net moment is 4.86 μB per formula unit, against the ground state's 5.58.", "Any mean free path isn't scaled to the converged plasma energies, and its convergence wasn't checked. With an eighth of the points on the mesh for the Fermi surface, the resistivity differs by 2%. For any spin that carries much of the current, the full mesh's density of states is within 3% of the converged one. The phonons' own mesh wasn't refined. At q = (0.5, 0.5, 0.5) in the reciprocal axes of the cell that is given, where a distortion would double the primitive cell, the phonons are merely interpolated, so an instability there could be missed."]}, "run_times": {"this_property": ["PBEsol single point, 2 runs (8 atoms, spin-polarised): 5 s (5×5×5 k-mesh) and 15 s (1,024 k-points) on 4 vCPUs (Intel Xeon).", "PBEsol relaxation (8 atoms, 432 k-points, spin-polarised, 6 steps): 9 s on 4 vCPUs (Intel Xeon 6975P-C).", "PBEsol DFPT electron–phonon coupling with its ground state and Boltzmann resistivity (8 atoms, 432 k-points, 16-point q-mesh, 8,192-point fine k- and q-mesh, spin-polarised): 19 min on 60 vCPUs (AMD EPYC).", "Together these used 19 vCPU-hours."]}}